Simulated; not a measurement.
{"formula": "Ca4AuBiO", "space_group": "I4mm", "property": "orbital make-up of the electronic states", "method": {"name": "r²SCAN+rVV10, with Löwdin's projections of the states", "program": "our DFT code", "known_error": "In our tests on 61 crystals, our DFT code and VASP agreed within 0.05 eV on a centre and 1 point on a share nine times in ten, but another choice of orbitals often changes a share by 10 to 60% of itself, and typically moves a centre by 0.1 eV, or by 0.3 for an early metal's d and 0.7 for a metal's p."}, "notes": ["Our DFT code projects the states on free atoms' orbitals, made orthogonal by Löwdin's method, and our own script averages over energy, so counts and shares are approximate.", "A shell's centre is the mean energy of the middle 80% of its filled states, over all its element's atoms, and its marks are the means around their 10% and 90% points. Its count includes its share of the bonds, so a formally empty shell has one too.", "What a shell has below the lowest energy that is counted, as in the 2s bands of N, O and F, is left out, so its count can be short.", "Energies are from the Fermi level, and states are counted down to −12 eV, or −17 for Bi 6s. A shell may have gaps between its marks, so its centre is a mean and needn't be a level. Weight in a distant band can pull a mark far out, and the centre too.", "Densities of states are of both spins, and are converged to about 5%, except beside narrow peaks and in dips. Those at the Fermi level are averaged over about 0.1 eV, so beside a steep edge they take in its tail.", "The empty d shell of Ca is projected on for the shares, and not for the counts.", "The d shell of Ca is wide enough to take in part of the neighbours' states, so its weight at the Fermi level can be too high.", "These states are calculated without spin–orbit coupling, which would split Au 5d and Bi 6p."], "caution": "Some of these results are doubtful; see the notes after them.", "structure": {"cell": {"a": 4.644, "c": 16.215}, "sites": [["Ca", "2a", 0, 0, 0], ["Ca", "2a", 0, 0, 0.3478], ["Ca", "4b", 0, 0.5, 0.1569], ["Au", "2a", 0, 0, 0.5294], ["Bi", "2a", 0, 0, 0.7993], ["O", "2a", 0, 0, 0.1445]], "relaxed_in": "r²SCAN+rVV10", "starting_structure": "a calculated one from the Alexandria database"}, "values": {"filled_shells": {"Au 5d": {"electrons_per_atom": 9.9, "centre_eV": -4.84, "lower_mark_eV": -5.1, "upper_mark_eV": -4.5}, "Bi 6s": {"electrons_per_atom": 1.8, "centre_eV": -10.94, "lower_mark_eV": -11.1, "upper_mark_eV": -9.9}, "Bi 6p": {"electrons_per_atom": 4.9, "centre_eV": -2.34, "lower_mark_eV": -3.3, "upper_mark_eV": -1.4}, "O 2p": {"electrons_per_atom": 5.4, "centre_eV": -4.5, "lower_mark_eV": -5.3, "upper_mark_eV": -3.8}}, "states_at_the_fermi_level_per_eV_per_atom": 0.24, "mean_states_per_eV_per_atom_in_ranges_from_the_fermi_level": {"−1.5 to 0 eV": 0.25, "−0.3 to 0 eV": 0.31, "0 to 0.3 eV": 0.26, "0 to 1.5 eV": 0.38}, "shares_at_the_fermi_level_percent": {"Ca 3d": 53, "Bi 6p": 4, "O 2p": 1, "Bi 6s": 1, "Au 5d": 1, "the rest": 40}, "states_at_the_fermi_level_per_eV_per_atom_of_its_element": {"Ca 3d": 0.22, "Au 5d": 0.01, "Bi 6s": 0.014, "Bi 6p": 0.066, "O 2p": 0.015}}, "ground_state": {"method": "r²SCAN+rVV10", "program": "our DFT code", "energy_above_hull_meV_per_atom": 91, "magnetic_order": "none"}, "notes_on_the_results": {"notes": ["Within 1.5 eV of the Fermi level the density of states, per eV and atom and averaged over about 0.1 eV, is highest (0.70) at +0.65 eV. It stays above half of that from +0.23 to +1.13 eV. Unaveraged, it is under 0.002, as in a gap or a very light band, from about −1.24 to −1.04 eV.", "The rest of the states lies in shells that aren't named, such as most elements' outer s, or in no orbital, as between the atoms. At the Fermi level it is so large that the named shells are a poor description. Most metals' empty p shells aren't projected on, so their neighbours' counts and shares take in part of that weight.", "The remaining notes are on the crystal's structure and ground state.", "Spin–orbit coupling takes the ground state's density of states at the Fermi level from 0.24 to 0.30 per eV per atom."]}, "run_times": {"this_property": ["Our DFT code, r²SCAN+rVV10 single point with density of states, 2 runs (7 atoms, 8×8×8 k-mesh, 15×15×15 k-mesh for the density of states): 20 to 23 s each on 16 vCPUs (AMD EPYC).", "Of these, the runs added for the analysis of the shells (methods run: r²SCAN+rVV10) used 6.1 vCPU-minutes.", "Of these, the runs added for the analysis of the Fermi level (methods run: r²SCAN+rVV10) used 5.3 vCPU-minutes.", "A calculation may also rest on runs that weren't added for it."]}}